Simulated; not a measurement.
{"property": "hyperfine couplings of a paramagnetic defect, as ESR and ENDOR would see them", "host": "α-Al₂O₃", "formula": "Al2O3", "defect": "Au on a site of Al", "symbol": "Au_Al", "charge": 1, "spin_S": "1/2", "method": "Every coupling is calculated by DFT, and not measured, in the plane-wave PAW program VASP 6.6.1 (a patched build), with the tensors as in Szász, Hornos, Marsman and Gali (Phys. Rev. B 88, 075202). Each is under its method's name: the screened hybrid HSE06; DD-PBE0, an unscreened hybrid with a share of 1/ε∞ = 0.322 of exact exchange (with ε∞ from r²SCAN in our DFT code); the meta-GGA r²SCAN; or the GGA PBEsol. With less exact exchange a trapped carrier tends to spread further. The cell has 190 sites, on r²SCAN's lattice from our DFT code, with the Γ point alone, a cutoff of 400 eV and the PAW files Al_GW, Au and O. The starting structure and the spin came from an earlier search over sites, shapes and spins, in r²SCAN and HSE06 in our DFT code. HSE06 relaxed it at that spin, aiming at forces under 0.05 eV/Å. Each method was then made self-consistent at that one structure and spin, from HSE06's orbitals. The contact term includes VASP's perturbative term for the core's polarisation at Au and O, which VASP finds with a GGA's potential in every method. It leaves out the frozen core's polarisation at Al. No quadrupole coupling is given for Au, as the field gradient there depends too much on the PAW file or on spin–orbit coupling. The calculation is scalar-relativistic, with no spin–orbit coupling, and so has no g shift and no orbital term. It has no vibrations either. Nuclear spins, moments and abundances are from EasySpin's table, after Stone (IAEA INDC(NDS)-0658 and 0650).", "lab_check": "For transition-metal guests' own nuclei, the method missed its check against 28 measured couplings: HSE06's median error in a coupling's size was 39%, with 8 within 30%. DD-PBE0's was 39%, r²SCAN's 51% and PBEsol's 48%. Even the 16 d³ and d⁵ ions of V to Fe, which have little orbital moment, were all too small in size in HSE06, by 30 to 57%. The 5 d⁷ and d⁸ ions of Co, Ni and Cu, whose orbital term is left out, were all too large, by 15 to 216%. For nuclei other than transition-metal guests' own, the method passed its check against 73 measured couplings of 45 centres: HSE06's median error in a coupling's size was 7%, with 65 within 30%. DD-PBE0's was 7%, r²SCAN's 10% and PBEsol's 19%. HSE06's median error in 16 measured quadrupole couplings' sizes was 8%, and 58 of 71 centres had the point group of their source's model. Signs weren't checked, and many of the measured values were read from abstracts or from others' tables. Another 8 measured centres have no finished calculation.", "known_error": "In tests in HSE06 on a few centres, the largest coupling of the atom with the most spin changed by up to 7% in a cell twice as large (5 centres, in SiC, AlN, Si₃N₄ and HfO₂), by up to 3% with a higher cutoff and finer grids (9 centres), and by under 1% when relaxed further (10). In the first two of those tests, weaker couplings changed by up to 11% and 6%. All of those were at the Γ point. For five more centres in smaller cells of InGaZnO₄, In₂O₃ and ZnO, three of them at a mean-value point, the higher cutoff and finer grids changed none by over 4%. In narrower gaps the spin reaches further, and the errors are larger: for Se⁺ in Si, in PBEsol, 512 sites on a mesh changed the nearest Si's coupling by about 20%, and a weaker one by over a factor of two. Each PAW file was tested on a few small radicals or free ions, against all-electron X2C in PySCF in the same functional, with the coupling's operator by our own code. Each isotope below has VASP's error in a for the worst test with s-like spin, and for the worst with pure p or d spin, whose a comes from polarisation alone, where there was such a test. Those errors are percentages of the all-electron HSE06 value, and a positive one lies on the side away from zero. With p or d spin, much of r²SCAN's and PBEsol's difference from HSE06 in a is this error in the core's treatment, so b and the atoms' spins compare the functionals more fairly. The field gradients weren't tested in that way. Quadrupole couplings of B, Zn, Ga, Ge and In may be somewhat off. Searching 47 defects again, with three times the random moves, found a state that was over 0.1 eV lower at 5 of their 154 stable charges (3%), all in oxides.", "definitions": "Couplings are for H = S·A·I, with the state's whole spin S, and include the sign of the isotope's magnetic moment. The isotropic part a is the contact term. The axial part b is half of the dipolar principal value of largest size, so an axial tensor has a + 2b along its axis and a − b across it. At g = 2, 28.0 MHz splits a line by 1 mT. Vzz is the electric field gradient's principal value of largest size, and η is |Vxx − Vyy|/|Vzz|. In the methods other than HSE06, b and Vzz are from the principal values whose axes lie nearest to HSE06's. An atom's spin is the net spin, in electrons, of all the space that is nearer to it than to any other atom, so a vacancy's is shared among its neighbours. The parts by angular momentum are those within its PAW sphere, which misses much of a diffuse orbital and can take in some of a neighbour's. Places are in Å from the defect's middle. They and the axes are in the Cartesian frame of the primitive cell below. A small v is a vacancy.", "notes": ["Spin lies in the d shell of Au. Except in high-spin d⁵ and octahedral d³, the missing orbital term can change its couplings by up to a factor of three, or even their sign.", "The quadrupole coupling of Al may be somewhat too small, through its PAW file."], "structure_in_HSE06": {"in_words": "One Au lies on a 6-fold site of Al, with 6 O at 1.97 to 2.16 Å.", "atoms_as_element_x_y_z_spin": ["Au 0.00 0.00 0.00 0.41", "O 1.75 -0.10 0.90 0.02", "O -0.79 1.57 0.90 0.03", "O 0.79 -1.28 -1.33 0.03", "O -1.51 -0.04 -1.32 0.03", "O -1.05 -1.57 0.93 0.21", "O 0.73 1.40 -1.47 0.23"]}, "spin_on_all_atoms_by_element": {"HSE06": {"Al": 0.0, "Au": 0.41, "O": 0.59}, "DD-PBE0": {"Al": -0.01, "Au": 0.42, "O": 0.59}, "r²SCAN": {"Al": 0.0, "Au": 0.4, "O": 0.6}, "PBEsol": {"Al": 0.0, "Au": 0.39, "O": 0.61}}, "isotopes": {"¹⁹⁷Au": {"I": "3/2", "γ/2π_MHz/T": 0.741, "Q_barn": 0.547, "natural_abundance_percent": 100.0, "tests_on_radicals": {"with pure d spin": {"all_electron_a_in_HSE06_MHz": -179, "VASP's_error_percent": {"HSE06": -9, "PBEsol": 14}}, "with s-like spin": {"all_electron_a_in_HSE06_MHz": 2786, "VASP's_error_percent": {"HSE06": 5, "r²SCAN": 8, "PBEsol": 12}}, "VASP's_error_in_b_in_HSE06_percent": 25}}, "¹⁷O": {"I": "5/2", "γ/2π_MHz/T": -5.774, "Q_barn": -0.0256, "natural_abundance_percent": 0.038, "tests_on_radicals": {"with s-like spin": {"all_electron_a_in_HSE06_MHz": -275, "VASP's_error_percent": {"HSE06": 3, "r²SCAN": 15, "PBEsol": 6}}, "with pure p spin": {"all_electron_a_in_HSE06_MHz": -58.8, "VASP's_error_percent": {"HSE06": 5, "r²SCAN": 69, "PBEsol": 19}}, "VASP's_error_in_b_in_HSE06_percent": 2}}, "²⁷Al": {"I": "5/2", "γ/2π_MHz/T": 11.103, "Q_barn": 0.1466, "natural_abundance_percent": 100.0, "tests_on_radicals": {"with s-like spin": {"all_electron_a_in_HSE06_MHz": 640, "VASP's_error_percent": {"HSE06": -1, "r²SCAN": -5, "PBEsol": 0}}, "with pure p spin": {"all_electron_a_in_HSE06_MHz": -118, "VASP's_error_percent": {"HSE06": 4, "r²SCAN": 11, "PBEsol": -4}}, "VASP's_error_in_b_in_HSE06_percent": 0}}}, "about_the_shells": "No symmetry was imposed on the runs. The approximate point group has those of the crystal's operations that keep the nearby atoms within 0.07 Å (0.2 Å in a flexible network, if its bonds match), and the main spins and their couplings within 15%, in HSE06 or on a mesh if one was run. Spins and tensors are averaged over it, since the supercell and its k-point often have less symmetry than the defect. Where they split like nuclei by more than that, the group found is too low. A shell is the nuclei of one element that lie about as far from the defect's middle and whose principal values match within about 5% of the largest, by symmetry or by chance. Its values are their mean, and its place, neighbours and axis are those of one of them. Only the defect's own atoms, those with the most spin and the most strongly coupled are given, and none that lies nearly as close to the defect's image in the next cell. The values are for one frozen structure, whose spin can be gathered on fewer atoms than ESR finds. A real centre that hops or tunnels between like distortions shows their average, and one on another of the host's sites may differ.", "approximate_point_group": "C1", "shells": [{"nucleus": "¹⁹⁷Au", "count": 1, "role": "the defect's own and the one with the most spin in HSE06", "place_Å": "0.00 0.00 0.00", "neighbours": "6 O at 1.97 to 2.16 Å", "spin_on_each_atom": {"HSE06": 0.408, "DD-PBE0": 0.416, "r²SCAN": 0.404, "PBEsol": 0.386}, "spin_in_its_sphere_in_HSE06": {"s": -0.007, "p": -0.013, "d": 0.413}, "isotropic_a_MHz": {"HSE06": -106, "DD-PBE0": -116, "r²SCAN": -87.3, "PBEsol": -61.3}, "core's_part_of_a_in_HSE06_MHz": -76.6, "axial_b_MHz": {"HSE06": 19.3, "DD-PBE0": 19.5, "r²SCAN": 18.7, "PBEsol": 18.7}, "principal_values_in_HSE06_MHz": [-126, -124, -67.3], "axis_of_b_in_HSE06": "0.44 0.70 -0.57"}, {"nucleus": "¹⁷O", "count": 1, "place_Å": "-1.05 -1.57 0.93", "from_the_nearest_atom_with_the_most_spin_Å": 2.1, "neighbours": "3 Al at 1.82 to 1.95 Å and 1 Au at 2.10 Å", "spin_on_each_atom": {"HSE06": 0.21, "DD-PBE0": 0.211, "r²SCAN": 0.21, "PBEsol": 0.204}, "spin_in_its_sphere_in_HSE06": {"s": 0.011, "p": 0.186}, "isotropic_a_MHz": {"HSE06": -82.4, "DD-PBE0": -87.2, "r²SCAN": -89.9, "PBEsol": -67.5}, "core's_part_of_a_in_HSE06_MHz": 30.7, "axial_b_MHz": {"HSE06": -37.4, "DD-PBE0": -37.8, "r²SCAN": -36.9, "PBEsol": -34.4}, "principal_values_in_HSE06_MHz": [-157, -45.2, -45.0], "axis_of_b_in_HSE06": "0.56 0.79 -0.25", "quadrupole_coupling_eQVzz/h_MHz": {"HSE06": -4.12, "DD-PBE0": -4.15, "r²SCAN": -3.97, "PBEsol": -3.92}, "η_in_HSE06": 0.74}, {"nucleus": "¹⁷O", "count": 1, "place_Å": "0.73 1.40 -1.47", "from_the_nearest_atom_with_the_most_spin_Å": 2.16, "neighbours": "3 Al at 1.84 to 2.00 Å and 1 Au at 2.16 Å", "spin_on_each_atom": {"HSE06": 0.226, "DD-PBE0": 0.226, "r²SCAN": 0.223, "PBEsol": 0.22}, "spin_in_its_sphere_in_HSE06": {"s": 0.01, "p": 0.2}, "isotropic_a_MHz": {"HSE06": -75.2, "DD-PBE0": -79.7, "r²SCAN": -83.4, "PBEsol": -61.7}, "core's_part_of_a_in_HSE06_MHz": 33.3, "axial_b_MHz": {"HSE06": -40.0, "DD-PBE0": -40.5, "r²SCAN": -39.0, "PBEsol": -37.0}, "principal_values_in_HSE06_MHz": [-155, -35.3, -35.1], "axis_of_b_in_HSE06": "-0.17 -0.64 0.75", "quadrupole_coupling_eQVzz/h_MHz": {"HSE06": 3.05, "DD-PBE0": 3.07, "r²SCAN": 2.86, "PBEsol": 2.83}, "η_in_HSE06": 0.95}, {"nucleus": "¹⁷O", "count": 1, "place_Å": "-1.51 -0.04 -1.32", "from_the_nearest_atom_with_the_most_spin_Å": 2.01, "neighbours": "3 Al at 1.91 to 2.08 Å and 1 Au at 2.01 Å", "spin_on_each_atom": {"HSE06": 0.035, "DD-PBE0": 0.035, "r²SCAN": 0.033, "PBEsol": 0.034}, "spin_in_its_sphere_in_HSE06": {"s": 0.002, "p": 0.031}, "isotropic_a_MHz": {"HSE06": -15.7, "DD-PBE0": -16.1, "r²SCAN": -17.9, "PBEsol": -15.4}, "core's_part_of_a_in_HSE06_MHz": 5.15, "axial_b_MHz": {"HSE06": -6.96, "DD-PBE0": -7.13, "r²SCAN": -6.53, "PBEsol": -6.31}, "principal_values_in_HSE06_MHz": [-29.7, -8.8, -8.75], "axis_of_b_in_HSE06": "0.67 0.11 0.73", "quadrupole_coupling_eQVzz/h_MHz": {"HSE06": -6.92, "DD-PBE0": -6.99, "r²SCAN": -6.7, "PBEsol": -6.5}, "η_in_HSE06": 0.51}, {"nucleus": "¹⁷O", "count": 1, "place_Å": "0.79 -1.28 -1.33", "from_the_nearest_atom_with_the_most_spin_Å": 2.01, "neighbours": "3 Al at 1.90 to 2.08 Å and 1 Au at 2.01 Å", "spin_on_each_atom": {"HSE06": 0.03, "DD-PBE0": 0.029, "r²SCAN": 0.029, "PBEsol": 0.031}, "spin_in_its_sphere_in_HSE06": {"s": 0.002, "p": 0.027}, "isotropic_a_MHz": {"HSE06": -13.5, "DD-PBE0": -13.6, "r²SCAN": -15.8, "PBEsol": -13.6}, "core's_part_of_a_in_HSE06_MHz": 4.45, "axial_b_MHz": {"HSE06": -6.18, "DD-PBE0": -6.24, "r²SCAN": -5.93, "PBEsol": -5.83}, "principal_values_in_HSE06_MHz": [-25.9, -7.38, -7.22], "axis_of_b_in_HSE06": "-0.50 0.52 0.70", "quadrupole_coupling_eQVzz/h_MHz": {"HSE06": -6.81, "DD-PBE0": -6.88, "r²SCAN": -6.59, "PBEsol": -6.4}, "η_in_HSE06": 0.48}, {"nucleus": "¹⁷O", "count": 1, "place_Å": "-0.79 1.57 0.90", "from_the_nearest_atom_with_the_most_spin_Å": 1.98, "neighbours": "3 Al at 1.87 to 2.02 Å and 1 Au at 1.98 Å", "spin_on_each_atom": {"HSE06": 0.027, "DD-PBE0": 0.027, "r²SCAN": 0.027, "PBEsol": 0.029}, "spin_in_its_sphere_in_HSE06": {"s": 0.002, "p": 0.024}, "isotropic_a_MHz": {"HSE06": -12.2, "DD-PBE0": -12.4, "r²SCAN": -14.2, "PBEsol": -11.8}, "core's_part_of_a_in_HSE06_MHz": 4.0, "axial_b_MHz": {"HSE06": -5.69, "DD-PBE0": -5.73, "r²SCAN": -5.5, "PBEsol": -5.39}, "principal_values_in_HSE06_MHz": [-23.6, -6.54, -6.49], "axis_of_b_in_HSE06": "-0.33 0.90 0.29", "quadrupole_coupling_eQVzz/h_MHz": {"HSE06": -7.75, "DD-PBE0": -7.81, "r²SCAN": -7.59, "PBEsol": -7.34}, "η_in_HSE06": 0.41}, {"nucleus": "¹⁷O", "count": 1, "place_Å": "1.75 -0.10 0.90", "from_the_nearest_atom_with_the_most_spin_Å": 1.97, "neighbours": "3 Al at 1.86 to 2.00 Å and 1 Au at 1.97 Å", "spin_on_each_atom": {"HSE06": 0.023, "DD-PBE0": 0.022, "r²SCAN": 0.024, "PBEsol": 0.026}, "spin_in_its_sphere_in_HSE06": {"s": 0.001, "p": 0.02}, "isotropic_a_MHz": {"HSE06": -10.4, "DD-PBE0": -10.5, "r²SCAN": -12.5, "PBEsol": -10.4}, "core's_part_of_a_in_HSE06_MHz": 3.38, "axial_b_MHz": {"HSE06": -4.9, "DD-PBE0": -4.85, "r²SCAN": -4.9, "PBEsol": -4.91}, "principal_values_in_HSE06_MHz": [-20.2, -5.58, -5.5], "axis_of_b_in_HSE06": "0.97 0.03 0.26", "quadrupole_coupling_eQVzz/h_MHz": {"HSE06": -7.74, "DD-PBE0": -7.8, "r²SCAN": -7.59, "PBEsol": -7.34}, "η_in_HSE06": 0.41}, {"nucleus": "²⁷Al", "count": 1, "place_Å": "0.00 2.82 -0.47", "from_the_nearest_atom_with_the_most_spin_Å": 2.86, "neighbours": "6 O at 1.82 to 2.02 Å", "spin_on_each_atom": {"HSE06": -0.003, "DD-PBE0": -0.003, "r²SCAN": -0.003, "PBEsol": -0.002}, "spin_in_its_sphere_in_HSE06": {"s": -0.001, "p": -0.001, "d": -0.001}, "isotropic_a_MHz": {"HSE06": -6.52, "DD-PBE0": -6.75, "r²SCAN": -6.7, "PBEsol": -6.16}, "axial_b_MHz": {"HSE06": 0.46, "DD-PBE0": 0.45, "r²SCAN": 0.45, "PBEsol": 0.45}, "principal_values_in_HSE06_MHz": [-7.26, -6.68, -5.61], "axis_of_b_in_HSE06": "-0.14 0.99 0.07", "quadrupole_coupling_eQVzz/h_MHz": {"HSE06": -2.47, "DD-PBE0": -2.5, "r²SCAN": -2.34, "PBEsol": -2.35}, "η_in_HSE06": 0.5}], "agreement_between_methods": {"about": "Each is against HSE06. The overlap is 1 − Σ|s − s′|/Σ(|s| + |s′|) over all atoms, and is 1 where their spins are the same. The counts and the mean are over the shells above that have a principal value of 5 MHz or more in HSE06, and the mean is of the changes' sizes, in the principal value whose axis lies nearest to that of HSE06's largest.", "DD-PBE0": {"overlap_of_the_atoms'_spins": 0.99, "shells_with_the_same_sign_of_a": "8 of 8", "same_strongest_shell": true, "mean_change_in_the_largest_principal_value_percent": 3}, "r²SCAN": {"overlap_of_the_atoms'_spins": 0.99, "shells_with_the_same_sign_of_a": "8 of 8", "same_strongest_shell": true, "mean_change_in_the_largest_principal_value_percent": 7}, "PBEsol": {"overlap_of_the_atoms'_spins": 0.97, "shells_with_the_same_sign_of_a": "8 of 8", "same_strongest_shell": true, "mean_change_in_the_largest_principal_value_percent": 10}}, "host_crystal": {"space_group": "R-3c", "primitive_cell_Å": ["-4.7596 0.0000 0.0000", "2.3798 -4.1219 0.0000", "-2.3798 1.3740 4.3321"], "supercell_matrix": [[-2, -3, -1], [0, 2, -1], [3, 0, -1]], "nearest_image_Å": 12.7}, "run_times": ["a rough start in PBEsol or PBEsol+U, an HSE06 relaxation, and the couplings in HSE06 and then in the three other methods, in VASP (190 atoms): 4,339 s on 16 vCPUs (AMD EPYC)."]}